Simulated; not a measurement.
{"formula": "MgAl2C2", "space_group": "P-3m1", "property": "effective masses", "method": {"name": "r²SCAN without spin–orbit coupling or phonons, as the bare bands' conductivity masses, averaged over each edge's carriers at 300 K", "program": "The DFT code and BoltzTraP2 26.3.1", "known_error": "In our tests against HSE06 with spin–orbit coupling, r²SCAN's mean masses were 8% off for the electrons of 12 semiconductors and 13% off for the holes of nine, which were mostly too light."}, "notes": ["A carrier's mass is the harmonic mean over directions.", "The distance to the next band is the least at one k-point, among the states within 0.1 eV of the edge.", "Coordinates of k are in the reciprocal axes of the conventional cell.", "The remaining notes are on the crystal's structure and ground state.", "The gap in r²SCAN is typically 20 to 30% too narrow, by our tests."], "structure": {"cell": {"a": 3.373, "c": 5.784}, "sites": [["Mg", "1a", 0, 0, 0], ["Al", "2d", "1/3", "2/3", 0.3505], ["C", "2d", "1/3", "2/3", 0.7296]], "relaxed_in": "r²SCAN", "starting_structure": "a measured one from the Crystallography Open Database"}, "values": {"electron_mass_mₑ": 0.38, "electron_masses_by_direction_mₑ": {"in the ab plane": 0.35, "along c": 0.47}, "electron_density_of_states_mass_mₑ": 1.3, "effective_density_of_conduction_states_at_300_K_per_cm3": 3.6e+19, "conduction_bottom_at": "near k = (0, 0.48, 0.33)", "distance_to_the_next_conduction_band_eV": 2.03, "hole_mass_mₑ": 0.64, "hole_masses_by_direction_mₑ": {"in the ab plane": 1.7, "along c": 0.28}, "hole_density_of_states_mass_mₑ": 3.2, "effective_density_of_valence_states_at_300_K_per_cm3": 1.4e+20, "valence_top_at": "near k = (0.09, 0.08, 0)", "distance_to_the_next_valence_band_eV": 0.17}, "ground_state": {"method": "r²SCAN", "program": "dft", "energy_above_hull_meV_per_atom": 0, "magnetic_order": "none"}, "run_times": {"this_property": ["r²SCAN single point with band energies, 6 runs (5 atoms, 196 k-points): from 1 s (bands at 2 k-points) to 6 s (bands at 246 k-points) on 4 vCPUs, summing to 22 s.", "BoltzTraP2, band interpolation and Boltzmann transport (5 atoms, 4 bands, 577 irreducible k-points): 12 s on 4 vCPUs (AMD EPYC).", "Together these used 2.3 vCPU-minutes."]}}